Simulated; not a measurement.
{"formula": "SnSe", "space_group": "P2_1/m", "property": "large polarons", "method": {"name": "r²SCAN+rVV10, by Fröhlich's model and Feynman's solution of it, from the band masses, the Born charges and the vibrations at Γ, with the response to a field in r²SCAN", "program": "dft", "known_error": "In our tests on six simple semiconductors and halides, the electrons' coupling lay within 20% of the value that follows from measurements in five (listed by Devreese, arXiv:cond-mat/0004497) and was half of it in CuCl (whose measured phonon we took from memory), and holes, edges of d or f bands and compounds of Pb, Bi or Po weren't tested."}, "notes": ["Spin–orbit coupling is left out. Where an edge is made of the levels of Sn or Se, other than s levels, it can change that carrier's mass severalfold, and the other values change with the mass.", "Masses are in electron masses, at the polar phonons' energy from each band edge, and α is the Fröhlich coupling. The model leaves out short-range forces, which can trap a carrier whatever its α.", "Here k is in the reciprocal vectors of the cell that is given."], "caution": "Some of these results are doubtful; see the notes after them.", "values": {"electron_frohlich_coupling": 0.535, "electron_polaron_binding_meV": 11, "electron_polaron_mass_m_e": 0.22, "hole_frohlich_coupling": 0.357, "hole_polaron_binding_meV": 7.4, "hole_polaron_mass_m_e": 0.14, "mean_longitudinal_polar_phonon_meV": 21}, "structure": {"cell": {"a": 4.412, "b": 4.167, "c": 6.159, "beta": 108.83}, "sites": [["Sn", "2e", 0.208, 0.25, 0.2369], ["Se", "2e", 0.3439, 0.25, 0.7058]], "relaxed_in": "r²SCAN+rVV10", "starting_structure": "a calculated one from the Alexandria database"}, "ground_state": {"method": "r²SCAN+rVV10", "program": "dft", "energy_above_hull_meV_per_atom": 16, "magnetic_order": "none"}, "notes_on_the_results": {"notes": ["ε∞ is 17.40 and ε₀ is 52.5, and 1/ε∞ − 1/ε₀, as a mean over directions, is 0.0368. The longitudinal polar modes that screen most lie at about 22 meV.", "Electrons, at the zone-boundary point k = (0, 0, 0.5): the conductivity mass is 0.19, and α uses ⟨√m⟩² = 0.32. Summed over the polar modes, α is 0.53, and with a mean phonon of 20 meV the length √(ħ/2mω) is 24.3 Å. The polaron is bound by 11.0 meV, and its mass is 0.22. With the band's anisotropy, the coupling is taken to add to the polaron's mass as α = 0.83 would in a round band. By direction and band, the masses run from about 0.072 to 1.3 or more, so one mass stands for them only roughly.", "Holes, at a point near k = (0.41, 0, −0.66): the conductivity mass is 0.13, and α uses ⟨√m⟩² = 0.14. Summed over the polar modes, α is 0.36, and with a mean phonon of 21 meV the length √(ħ/2mω) is 35.8 Å. The polaron is bound by 7.4 meV, and its mass is 0.14. With the band's anisotropy, the coupling is taken to add to the polaron's mass as α = 0.41 would in a round band. By direction and band, the masses run from about 0.076 to 0.35 or more, so one mass stands for them only roughly.", "With so narrow a calculated gap, ε∞ and a light band's mass can be far off, and the polarons' values with them.", "The remaining notes are on the crystal's structure and ground state.", "The crystal lies 16 meV per atom above another structure of this formula, one from the Materials Project in space group Pnma.", "In r²SCAN+rVV10, a gap as narrow as this crystal's is often half the real one, or less."]}, "run_times": {"this_property": ["r²SCAN+rVV10 finite-difference Γ-point phonons with their ground state (4 atoms, 216 k-points): 44 s on 16 vCPUs (Intel Xeon).", "r²SCAN DFPT permittivity and Born charges with their ground state (4 atoms, 216 k-points, 480-point k-mesh for the density and further k-points of its own for the field's response): 44 s on 16 vCPUs (AMD EPYC).", "r²SCAN+rVV10 single point with band energies, 2 runs (4 atoms, 216 k-points): 6 s (bands at 105 k-points) and 8 s (bands at 196 k-points) on 4 vCPUs (AMD EPYC).", "Together these used 24 vCPU-minutes."]}}